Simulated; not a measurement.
{"molecule": "MoCl2(PMe3)2", "what": "How dichlorobis(trimethylphosphine)molybdenum ionises, takes up an electron and breaks into ions, in the gas", "formula": "C6H18Cl2MoP2", "ligands": {"PMe3": "trimethylphosphine"}, "about": "Each species is calculated as one molecule in vacuum, in its lowest form found. Molecules are chosen to fill series, and some have never been made.", "series": ["The ions of MoCl2L2 (L neutral), in the gas", "The ions of MoClₙ(PMe3)2, in the gas", "The ions of MoCl2(PMe3)ₙ, in the gas", "Ions by the loss of Cl from MoCl2L2 (L neutral), in the gas", "Ions by the loss of Cl from MoClₙ(PMe3)2, in the gas", "Ions by the loss of Cl from MoCl2(PMe3)ₙ, in the gas", "Ions by the loss of L from MoCl2L2 (L neutral), in the gas", "Ions by the loss of PMe3 from MoClₙ(PMe3)2, in the gas"], "method": {"program": "PySCF 2.15.1, with density fitting. Our own code converges most of its orbitals, by direct minimisation, moves the atoms, and does some of its sums in a faster order.", "structures": "Relaxed in ωB97X-D3(BJ) and def2-TZVP (def2-SVP on C and H past 12 atoms), with core potentials beyond Kr, and with diffuse s and p functions for an anion. Differences of its forces gave the harmonic vibrations. Hirshfeld's charges and spins rest on spherical, spin-restricted Hartree–Fock atoms in their ground configurations, with fractional fillings.", "search": "A neutral's shapes, conformers and spins were searched with the learned potential OrbMol-v2, and then with DFT. Each ion was relaxed in its likely spins, first in def2-SVP, from the neutral's structure, from forms that the potential proposed and, with up to 8 atoms, from stretched and bent ones. It's the lowest form that any start reached, even if its bonds changed. Other isomers weren't searched for, and may lie lower.", "energies": "Differences of single points on those structures, with all electrons and scalar relativity (X2C), in x2c-TZVPPall with diffuse s, p and d functions (on H, x2c-TZVPall with a diffuse s). Each electronic state is the lowest found in ωB97X-D3(BJ), and the other methods start from it. Open shells are unrestricted, and so is a singlet where that was found to lower it. The main method is ωB97M-V, whose VV10 term is added after convergence, and B2GP-PLYP is a double hybrid. Each species has the spin that is lowest in ωB97M-V, unless all three other functionals put another lower. PBE0, and r²SCAN more so, tend to spread a hole or an extra electron too widely, which makes such ions too stable. An anion counts only if it holds its electron, in ωB97M-V and at its own structure, since the energy of one that doesn't depends on the basis.", "shared_terms": "Every method's value includes the same spin–orbit shift, from two-component X2C with Boettger's screening, in a split-valence basis, with 30% exact and 70% non-collinear Slater exchange, whose spin part is scaled where a transition metal's spin would otherwise change. In tests that scaling itself lowered a state by up to 0.14 eV (2% of an ionisation energy), and which states had it isn't recorded. The shift can also miss much of a degenerate level's lowering, which matters most in small radicals of heavy metals. Adiabatic values and thresholds are for 0 K, with the same unscaled zero-point energies. Vertical ones have none. An affinity is positive where the anion lies below the neutral.", "neutrals_whose_search_was_refined_in_PBE0-D3(BJ)_in_dft": ["MoCl2(PMe3)2", "PMe3"]}, "checks_against_measurements": ["On 24 measured vertical ionisation energies of transition metals' compounds (d⁰ and d¹⁰ halides and oxides, metallocenes and two carbonyls), ωB97M-V is off by a mean of 0.22 eV (2.3%), which passes the limit of 5% that was set beforehand, as do its trends. It had no case like this one, so this counts as unchecked.", "On 23 measured adiabatic ionisation energies of transition metals' compounds (small oxides, carbonyls, Cp compounds and three monofluorides), ωB97M-V is off by a mean of 0.22 eV (2.9%), which passes the limit of 5% that was set beforehand, as do its trends. It had no case like this one, so this counts as unchecked.", "On 36 measured adiabatic electron affinities of transition metals' compounds (mostly oxides and carbonyls, with only two halides), ωB97M-V is off by a mean of 0.20 eV (9.8%), which passes the limit of 12% that was set beforehand, as do its trends. It had no case like this one, so this counts as unchecked.", "On 14 measured vertical detachment energies (two thirds of them of metal halides' closed-shell anions), ωB97M-V is off by a mean of 0.13 eV (2.7%), but that is too few to judge. It gave no value for 1 more. Its mean signed error is -2.0%, and its largest is 0.22 eV. Its differences between related molecules are 17% off, and 5 of the 5 that are clearly not zero have the right sign. The other methods' mean errors are PBE0-D3(BJ) 11.1% on 14, r²SCAN-D4 15.0% on 14, B2GP-PLYP-D3(BJ) 5.4% on 14, CCSD(T) 1.2% on 14.", "On 16 measured thresholds of dissociative ionisation (of halomethanes, three hydrides and three carbonyls), ωB97M-V is off by a mean of 0.25 eV (2.1%), which passes the limit of 3% that was set beforehand, as do its trends. It had no case like this one, so this counts as unchecked.", "Vertical affinities and the other thresholds have no check of their own."], "check_of_the_search": "120 of these molecules, of up to 25 atoms, were drawn at random and calculated again from other starts, with twice the search. Of 63 main-group ones, 59 kept their ionisation energies and adiabatic affinity within 0.05 eV (about 0.5% of an ionisation energy), and in 1 a value changed by over 0.2 eV or only one search found the ion. Of 57 with a transition metal, 54 kept their ionisation energies and adiabatic affinity within 0.05 eV (about 0.5% of an ionisation energy), and in none a value changed by over 0.2 eV or only one search found the ion.", "check_in_a_second_code": "Psi4 1.11 repeated ωB97M-V's single points for 56 small molecules drawn at random, from its own first guess and with no search for the electronic state. Of 99 adiabatic ionisation energies and affinities, 88 agree within 0.02 eV (about 0.2% of an ionisation energy, or 1% of an affinity), and 9 differ by over 0.1 eV. In 8 of those Psi4's total energies are the higher, as they would be if it stopped in a higher state. The median difference is 0.3 meV. ", "doubts": ["Some of these results are doubtful; see the notes after them."], "ionisation": {"vertical_ionisation_energy": {"eV": {"ωB97M-V": 6.73, "PBE0-D3(BJ)": 6.62, "r²SCAN-D4": 6.49, "B2GP-PLYP-D3(BJ)": 6.62}, "agreement": "They agree on its sign, and span 0.24 eV (4% of ωB97M-V's).", "of_which_eV": {"spin–orbit": -0.02}}, "adiabatic_ionisation_energy": {"eV": {"ωB97M-V": 6.02, "PBE0-D3(BJ)": 5.83, "r²SCAN-D4": 5.71, "B2GP-PLYP-D3(BJ)": 5.83}, "agreement": "They agree on its sign, and span 0.31 eV (5% of ωB97M-V's).", "of_which_eV": {"zero-point": 0.03, "spin–orbit": 0.0}}, "the_ion's_relaxation_from_the_neutral's_structure_in_ωB97M-V_eV": -0.75, "the_orbital_that_is_emptied_in_ωB97M-V": {"percent_on": {"Mo 4d": 75, "Cl 3p": 23}, "rms_radius_Å": 1.6, "without_that_electron_it_is_a": "quartet"}}, "attachment": {"vertical_electron_affinity": {"eV": {"ωB97M-V": 0.34, "PBE0-D3(BJ)": 0.3, "r²SCAN-D4": 0.4, "B2GP-PLYP-D3(BJ)": 0.44}, "agreement": "They agree on its sign, and span 0.14 eV (41% of ωB97M-V's).", "of_which_eV": {"spin–orbit": 0.0}}, "adiabatic_electron_affinity": {"eV": {"ωB97M-V": 0.58, "PBE0-D3(BJ)": 0.58, "r²SCAN-D4": 0.75, "B2GP-PLYP-D3(BJ)": 0.94}, "agreement": "They agree on its sign, and span 0.36 eV (62% of ωB97M-V's).", "of_which_eV": {"zero-point": 0.04, "spin–orbit": 0.01}}, "anion's_vertical_detachment_energy": {"eV": {"ωB97M-V": 1.11, "PBE0-D3(BJ)": 1.04, "r²SCAN-D4": 1.04, "B2GP-PLYP-D3(BJ)": 1.25}, "agreement": "They agree on its sign, and span 0.21 eV (19% of ωB97M-V's).", "of_which_eV": {"spin–orbit": 0.0}}, "the_ion's_relaxation_from_the_neutral's_structure_in_ωB97M-V_eV": -0.21, "the_extra_electron's_orbital_in_the_relaxed_anion_in_ωB97M-V": {"percent_on": {"Mo 4d": 67, "Cl 3p": 10, "P 3p": 6, "C 2p": 5, "beyond the free atoms' filled and partly filled shells": 6}, "rms_radius_Å": 1.9, "without_that_electron_it_is_a": "triplet"}}, "breaking": {"a_threshold_is": "The least energy that an electron has to bring, for two parts at rest in their lowest forms. An ion can appear later than that, since no barrier or rate of breaking is calculated, and attachment happens only at the molecule's resonances, which aren't calculated either. A negative threshold means that the step gives out energy. To break a bond into neutrals or an ion pair, an electron usually has to excite the molecule first, which can take several eV more than the energy given. Only the breaks that are listed were calculated, and another, such as one within a ligand or the loss of H2 or HX, may need less.", "breaks": [{"parts": [{"species": "MoCl(PMe3)2", "name": "chlorobis(trimethylphosphine)molybdenum", "spins": {"MoCl(PMe3)2": "quartet", "MoCl(PMe3)2⁺": "quintet", "MoCl(PMe3)2⁻": "triplet"}, "in_ωB97M-V_eV": {"adiabatic ionisation energy": 5.15, "adiabatic electron affinity": 0.4}}, {"species": "Cl", "name": "chlorine atom", "spins": {"Cl": "doublet", "Cl⁺": "triplet", "Cl⁻": "singlet"}, "in_ωB97M-V_eV": {"adiabatic ionisation energy": 12.99, "adiabatic electron affinity": 3.59}}], "thresholds": [{"bond dissociation energy at 0 K": "MoCl2(PMe3)2 → MoCl(PMe3)2 + Cl", "eV": {"ωB97M-V": 4.69, "PBE0-D3(BJ)": 4.61, "r²SCAN-D4": 4.59, "B2GP-PLYP-D3(BJ)": 4.53}, "agreement": "They agree on its sign, and span 0.16 eV (3% of ωB97M-V's).", "of_which_eV": {"zero-point": -0.03, "spin–orbit": -0.04}}, {"dissociative ionisation": "e⁻ + MoCl2(PMe3)2 → MoCl(PMe3)2⁺ + Cl + 2 e⁻", "eV": {"ωB97M-V": 9.84, "PBE0-D3(BJ)": 9.67, "r²SCAN-D4": 9.69, "B2GP-PLYP-D3(BJ)": 9.76}, "agreement": "They agree on its sign, and span 0.17 eV (2% of ωB97M-V's).", "of_which_eV": {"zero-point": -0.02, "spin–orbit": -0.04}, "dissociation_energy_of_MoCl2(PMe3)2⁺_into_these_in_ωB97M-V_eV": 3.82}, {"dissociative ionisation": "e⁻ + MoCl2(PMe3)2 → MoCl(PMe3)2 + Cl⁺ + 2 e⁻", "eV": {"ωB97M-V": 17.68, "PBE0-D3(BJ)": 17.59, "r²SCAN-D4": 17.62, "B2GP-PLYP-D3(BJ)": 17.41}, "agreement": "They agree on its sign, and span 0.27 eV (2% of ωB97M-V's).", "of_which_eV": {"zero-point": -0.03, "spin–orbit": -0.02}, "dissociation_energy_of_MoCl2(PMe3)2⁺_into_these_in_ωB97M-V_eV": 11.65}, {"dissociative attachment": "e⁻ + MoCl2(PMe3)2 → MoCl(PMe3)2⁻ + Cl", "eV": {"ωB97M-V": 4.29, "PBE0-D3(BJ)": 4.17, "r²SCAN-D4": 4.01, "B2GP-PLYP-D3(BJ)": 3.79}, "agreement": "They agree on its sign, and span 0.50 eV (12% of ωB97M-V's).", "of_which_eV": {"zero-point": -0.09, "spin–orbit": -0.04}, "dissociation_energy_of_MoCl2(PMe3)2⁻_into_these_in_ωB97M-V_eV": 4.88}, {"dissociative attachment": "e⁻ + MoCl2(PMe3)2 → MoCl(PMe3)2 + Cl⁻", "eV": {"ωB97M-V": 1.1, "PBE0-D3(BJ)": 1.09, "r²SCAN-D4": 1.02, "B2GP-PLYP-D3(BJ)": 1.02}, "agreement": "They agree on its sign, and span 0.08 eV (7% of ωB97M-V's).", "of_which_eV": {"zero-point": -0.03, "spin–orbit": 0.0}, "dissociation_energy_of_MoCl2(PMe3)2⁻_into_these_in_ωB97M-V_eV": 1.69}, {"ion pair": "e⁻ + MoCl2(PMe3)2 → MoCl(PMe3)2⁺ + Cl⁻ + e⁻", "eV": {"ωB97M-V": 6.25, "PBE0-D3(BJ)": 6.15, "r²SCAN-D4": 6.12, "B2GP-PLYP-D3(BJ)": 6.25}, "agreement": "They agree on its sign, and span 0.13 eV (2% of ωB97M-V's).", "of_which_eV": {"zero-point": -0.02, "spin–orbit": 0.0}}]}, {"parts": [{"species": "MoCl2(PMe3)", "name": "dichloro(trimethylphosphine)molybdenum", "spins": {"MoCl2(PMe3)": "quintet", "MoCl2(PMe3)⁺": "quartet", "MoCl2(PMe3)⁻": "sextet"}, "in_ωB97M-V_eV": {"adiabatic ionisation energy": 6.9, "adiabatic electron affinity": 0.87}}, {"species": "PMe3", "name": "trimethylphosphine", "spins": {"PMe3": "singlet", "PMe3⁺": "doublet"}, "in_ωB97M-V_eV": {"adiabatic ionisation energy": 7.79}, "notes": ["No form of PMe3⁻ was found that holds its electron and lies less than 1 eV above PMe3, in ωB97X-D3(BJ) and without zero-point energy."]}], "thresholds": [{"bond dissociation energy at 0 K": "MoCl2(PMe3)2 → MoCl2(PMe3) + PMe3", "eV": {"ωB97M-V": 1.49, "PBE0-D3(BJ)": 1.57, "r²SCAN-D4": 1.46, "B2GP-PLYP-D3(BJ)": 1.63}, "agreement": "They agree on its sign, and span 0.17 eV (11% of ωB97M-V's).", "of_which_eV": {"zero-point": -0.05, "spin–orbit": 0.0}}, {"dissociative ionisation": "e⁻ + MoCl2(PMe3)2 → MoCl2(PMe3)⁺ + PMe3 + 2 e⁻", "eV": {"ωB97M-V": 8.39, "PBE0-D3(BJ)": 8.35, "r²SCAN-D4": 8.12, "B2GP-PLYP-D3(BJ)": 8.39}, "agreement": "They agree on its sign, and span 0.27 eV (3% of ωB97M-V's).", "of_which_eV": {"zero-point": -0.03, "spin–orbit": 0.0}, "dissociation_energy_of_MoCl2(PMe3)2⁺_into_these_in_ωB97M-V_eV": 2.37}, {"dissociative ionisation": "e⁻ + MoCl2(PMe3)2 → MoCl2(PMe3) + PMe3⁺ + 2 e⁻", "eV": {"ωB97M-V": 9.28, "PBE0-D3(BJ)": 9.14, "r²SCAN-D4": 8.98, "B2GP-PLYP-D3(BJ)": 9.31}, "agreement": "They agree on its sign, and span 0.33 eV (4% of ωB97M-V's).", "of_which_eV": {"zero-point": -0.06, "spin–orbit": 0.0}, "dissociation_energy_of_MoCl2(PMe3)2⁺_into_these_in_ωB97M-V_eV": 3.26}, {"dissociative attachment": "e⁻ + MoCl2(PMe3)2 → MoCl2(PMe3)⁻ + PMe3", "eV": {"ωB97M-V": 0.62, "PBE0-D3(BJ)": 0.74, "r²SCAN-D4": 0.56, "B2GP-PLYP-D3(BJ)": 0.82}, "agreement": "They agree on its sign, and span 0.26 eV (42% of ωB97M-V's).", "of_which_eV": {"zero-point": -0.08, "spin–orbit": 0.0}, "dissociation_energy_of_MoCl2(PMe3)2⁻_into_these_in_ωB97M-V_eV": 1.2}, {"ion pair": "e⁻ + MoCl2(PMe3)2 → MoCl2(PMe3)⁻ + PMe3⁺ + e⁻", "eV": {"ωB97M-V": 8.41, "PBE0-D3(BJ)": 8.31, "r²SCAN-D4": 8.07, "B2GP-PLYP-D3(BJ)": 8.5}, "agreement": "They agree on its sign, and span 0.43 eV (5% of ωB97M-V's).", "of_which_eV": {"zero-point": -0.09, "spin–orbit": 0.0}}]}], "notes": ["In ωB97M-V the lowest dissociative ionisation here is e⁻ + MoCl2(PMe3)2 → MoCl2(PMe3)⁺ + PMe3 + 2 e⁻, at 8.39 eV. It's the lowest in the other methods too.", "In ωB97M-V the lowest dissociative attachment here is e⁻ + MoCl2(PMe3)2 → MoCl2(PMe3)⁻ + PMe3, at 0.62 eV. It's the lowest in the other methods too."]}, "structures": [{"species": "MoCl2(PMe3)2", "spin": "quintet", "⟨S²⟩_in_ωB97M-V": 6.01, "spins_relaxed": ["singlet", "triplet", "quintet"], "electronic_energies_of_other_low_spins_over_this_one_eV": {"triplet": {"ωB97M-V": 0.08, "PBE0-D3(BJ)": 0.03, "r²SCAN-D4": -0.08, "B2GP-PLYP-D3(BJ)": -0.11}, "singlet": {"ωB97M-V": 0.37, "PBE0-D3(BJ)": 0.31, "r²SCAN-D4": 0.21, "B2GP-PLYP-D3(BJ)": 0.18, "note": "This is a mixture of spins (⟨S²⟩ is 1.00 in ωB97M-V), so the pure singlet's gap may differ much."}}, "in_ωB97X-D3(BJ)": {"parts": [{"part": "Mo", "count": 1, "Hirshfeld_charge_e": 0.23, "Hirshfeld_spin": 3.44}, {"part": "Cl", "count": 2, "distances_Å": {"Mo–Cl": 2.399}, "Hirshfeld_charge_e": -0.37, "Hirshfeld_spin": 0.15}, {"part": "PMe3", "count": 2, "distances_Å": {"Mo–P": 2.527}, "Hirshfeld_charge_e": 0.25, "Hirshfeld_spin": 0.13}], "angles_degrees": {"Cl–Mo–Cl": [180], "Cl–Mo–P": [87, 93], "P–Mo–P": [180]}, "zero_point_energy_eV": 6.343, "atoms_Å": "Mo 0.000 0.000 0.000; Cl -0.733 0.096 -2.282; Cl 0.730 -0.097 2.284; C 0.767 -3.231 -1.502; P -0.245 -2.509 -0.177; C -1.932 -3.027 -0.613; C 0.163 -3.497 1.290; H 0.579 -4.310 -1.611; H 0.526 -2.711 -2.441; H 1.832 -3.069 -1.278; H -2.225 -2.504 -1.535; H -1.993 -4.116 -0.764; H -2.624 -2.733 0.190; H 1.207 -3.298 1.574; H -0.470 -3.170 2.127; H 0.021 -4.574 1.109; C -0.148 3.496 -1.296; P 0.249 2.508 0.174; C -0.771 3.234 1.492; C 1.934 3.025 0.621; H -0.007 4.573 -1.115; H 0.491 3.168 -2.129; H -1.189 3.298 -1.588; H -1.835 3.073 1.261; H -0.537 2.715 2.433; H -0.582 4.313 1.601; H 1.995 4.114 0.772; H 2.219 2.502 1.545; H 2.630 2.728 -0.177"}}, {"species": "MoCl2(PMe3)2⁺", "spin": "quartet", "⟨S²⟩_in_ωB97M-V": 3.77, "spins_relaxed": ["doublet", "quartet", "sextet"], "electronic_energies_of_other_low_spins_over_this_one_eV": {"doublet": {"ωB97M-V": 0.02, "PBE0-D3(BJ)": 0.08, "r²SCAN-D4": 0.06, "B2GP-PLYP-D3(BJ)": -0.06}}, "starts_relaxed": {"by the learned potential": 56, "by DFT": 5}, "in_ωB97X-D3(BJ)": {"parts": [{"part": "Mo", "count": 1, "Hirshfeld_charge_e": 0.48, "Hirshfeld_spin": 2.38}, {"part": "Cl", "count": 2, "distances_Å": {"Mo–Cl": 2.311}, "Hirshfeld_charge_e": -0.25, "Hirshfeld_spin": 0.19}, {"part": "PMe3", "count": 2, "distances_Å": {"Mo–P": 2.403}, "Hirshfeld_charge_e": 0.51, "Hirshfeld_spin": 0.12}], "angles_degrees": {"Cl–Mo–Cl": [159], "Cl–Mo–P": [94, 95, 99], "P–Mo–P": [98]}, "zero_point_energy_eV": 6.373, "atoms_Å": "Mo 0.000 0.000 0.000; Cl 0.976 -0.859 1.911; Cl -0.539 1.522 -1.653; C -2.686 0.237 2.036; P -2.216 -0.727 0.580; C -2.358 -2.463 1.058; C -3.486 -0.413 -0.663; H -1.987 0.021 2.857; H -2.645 1.311 1.800; H -3.710 -0.019 2.347; H -1.597 -2.691 1.817; H -3.360 -2.658 1.468; H -2.205 -3.111 0.183; H -3.271 -0.981 -1.579; H -3.483 0.657 -0.914; H -4.474 -0.704 -0.277; C 1.987 -1.239 -2.443; P 0.528 -1.783 -1.523; C 0.974 -3.351 -0.749; C -0.738 -2.145 -2.760; H 2.311 -2.026 -3.141; H 2.809 -1.024 -1.744; H 1.743 -0.325 -3.004; H 1.808 -3.181 -0.053; H 0.125 -3.747 -0.176; H 1.271 -4.082 -1.516; H -1.614 -2.604 -2.282; H -1.040 -1.210 -3.252; H -0.340 -2.845 -3.509"}}, {"species": "MoCl2(PMe3)2⁻", "spin": "doublet", "⟨S²⟩_in_ωB97M-V": 0.75, "spins_relaxed": ["doublet", "quartet", "sextet"], "electronic_energies_of_other_low_spins_over_this_one_eV": {"quartet": {"ωB97M-V": 0.03, "PBE0-D3(BJ)": 0.01, "r²SCAN-D4": 0.06, "B2GP-PLYP-D3(BJ)": 0.23}}, "starts_relaxed": {"by the learned potential": 56, "by DFT": 6}, "in_ωB97X-D3(BJ)": {"parts": [{"part": "Mo", "count": 1, "Hirshfeld_charge_e": 0.13, "Hirshfeld_spin": 0.79}, {"part": "Cl", "count": 1, "distances_Å": {"Mo–Cl": 2.454}, "Hirshfeld_charge_e": -0.42, "Hirshfeld_spin": 0.06}, {"part": "Cl", "count": 1, "distances_Å": {"Mo–Cl": 2.408}, "Hirshfeld_charge_e": -0.44, "Hirshfeld_spin": 0.04}, {"part": "PMe3", "count": 1, "distances_Å": {"Mo–P": 2.242}, "Hirshfeld_charge_e": -0.17, "Hirshfeld_spin": 0.02}, {"part": "PMe3", "count": 1, "distances_Å": {"Mo–P": 2.284}, "Hirshfeld_charge_e": -0.1, "Hirshfeld_spin": 0.08}], "angles_degrees": {"Cl–Mo–Cl": [139], "Cl–Mo–P": [89, 98, 108, 122], "P–Mo–P": [88]}, "zero_point_energy_eV": 6.306, "atoms_Å": "Mo 0.000 0.000 0.000; Cl 0.802 -1.862 1.383; Cl 0.208 2.396 -0.129; C -3.274 -0.538 -1.488; P -2.186 -0.498 0.011; C -3.205 0.697 0.994; C -2.767 -2.057 0.822; H -3.176 0.427 -2.008; H -2.959 -1.334 -2.176; H -4.331 -0.702 -1.219; H -3.073 1.700 0.560; H -4.277 0.438 1.025; H -2.808 0.724 2.021; H -2.334 -2.089 1.833; H -2.372 -2.926 0.277; H -3.866 -2.125 0.880; C -0.254 -0.672 -3.497; P 0.213 -1.332 -1.844; C 1.960 -1.808 -2.214; C -0.512 -3.026 -1.931; H -0.022 -1.382 -4.310; H 0.302 0.264 -3.655; H -1.325 -0.431 -3.514; H 2.551 -0.890 -2.357; H 2.355 -2.334 -1.331; H 2.059 -2.451 -3.106; H -0.201 -3.554 -1.017; H -1.609 -2.974 -1.942; H -0.169 -3.583 -2.819"}}], "notes_on_the_results": {"doubts": ["The methods disagree on the spin of MoCl2(PMe3)2: the triplet is lower in r²SCAN-D4 and B2GP-PLYP-D3(BJ), by up to 0.11 eV. The relaxed MoCl2(PMe3)2 is taken as the quintet in every method.", "The methods disagree on the spin of MoCl2(PMe3)2⁺: the doublet is lower in B2GP-PLYP-D3(BJ), by up to 0.06 eV. The relaxed MoCl2(PMe3)2⁺ is taken as the quartet in every method.", "The quartet of MoCl2(PMe3)2⁻ lies too close to its doublet to be sure of its spin.", "The methods disagree on the spin of MoCl2(PMe3)⁻: the quartet is lower in B2GP-PLYP-D3(BJ), by up to 0.13 eV. The relaxed MoCl2(PMe3)⁻ is taken as the sextet in every method."]}, "run_times": ["ωB97X-D3(BJ) relaxations of a neutral species, with its vibrations, and its single points in four functionals and with spin–orbit coupling, and its ions at that structure, its Hartree–Fock orbitals and its dipole in small fields, in PySCF, 2 runs (28 to 29 atoms): 4,480 to 7,818 s each on 16 vCPUs (AMD EPYC).", "search over the ions' shapes, conformers and spins, with the learned potential OrbMol-v2, 4 runs (13 to 29 atoms): 29 to 300 s each on 4 vCPUs (AMD EPYC, Intel Xeon).", "ωB97X-D3(BJ) relaxations of a cation, with its vibrations, and its single points in four functionals and with spin–orbit coupling, in PySCF, 2 runs (28 to 29 atoms): 3,670 to 5,053 s each on 16 vCPUs (AMD EPYC).", "ωB97X-D3(BJ) relaxations of an anion, with its vibrations, and its single points in four functionals and with spin–orbit coupling, in PySCF, 2 runs (28 to 29 atoms): 6,629 to 8,688 s each on 16 vCPUs (AMD EPYC).", "search over shapes, conformers and spins, with the learned potential OrbMol-v2, 2 runs (16 to 28 atoms): 96 to 244 s each on 4 vCPUs (AMD EPYC).", "ωB97X-D3(BJ) relaxations of a neutral species, with its vibrations, and its single points in four functionals and with spin–orbit coupling, and its ions at that structure, its Hartree–Fock orbitals and its dipole in small fields, in PySCF, 2 runs (1 to 13 atoms): 20 to 248 s each on 4 vCPUs (AMD EPYC).", "ωB97X-D3(BJ) relaxations of a cation, with its vibrations, and its single points in four functionals and with spin–orbit coupling, in PySCF, 2 runs (1 to 13 atoms): 14 to 298 s each on 4 vCPUs (AMD EPYC).", "ωB97X-D3(BJ) relaxations of an anion, with its vibrations, and its single points in four functionals and with spin–orbit coupling, in PySCF (1 atoms): 13 s on 4 vCPUs (AMD EPYC).", "ωB97X-D3(BJ) relaxations of a neutral species, with its vibrations, and its single points in four functionals and with spin–orbit coupling, and its ions at that structure, its Hartree–Fock orbitals and its dipole in small fields, in PySCF (16 atoms): 3,001 s on 8 vCPUs (AMD EPYC).", "ωB97X-D3(BJ) relaxations of a cation, with its vibrations, and its single points in four functionals and with spin–orbit coupling, in PySCF (16 atoms): 1,853 s on 8 vCPUs (AMD EPYC).", "ωB97X-D3(BJ) relaxations of an anion, with its vibrations, and its single points in four functionals and with spin–orbit coupling, in PySCF (16 atoms): 2,593 s on 8 vCPUs (AMD EPYC).", "ωB97X-D3(BJ) relaxations of an anion, in PySCF (13 atoms): 48 s on 4 vCPUs (AMD EPYC)."]}